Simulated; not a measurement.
{"formula": "Y3SeBr4Cl3", "space_group": "P3m1", "property": "Bader charges", "method": {"name": "r²SCAN+rVV10, with Bader's analysis of the density", "program": "our DFT code", "known_error": "In our tests on over 100 crystals, our DFT code's and VASP's mean charges of an element differed by 0.01 e in the median, and by about 0.3 e at most, in perchlorates, where our DFT code's match a calculation with all the electrons."}, "notes": ["A Bader charge is not an oxidation state: in a salt it's usually smaller, and in an alloy it also counts how the atoms share the space.", "Our own script averages the atoms' charges, and gives any maximum of the density on a bond between two like atoms of a non-metal or metalloid to those atoms.", "The remaining notes are on the crystal's structure and ground state.", "The gap of a halide in r²SCAN+rVV10 is typically 25 to 35% too narrow, by our tests."], "structure": {"cell": {"a": 8.092, "c": 6.175}, "sites": [["Y", "3d", 0.1593, 0.8407, 0], ["Se", "1a", 0, 0, 0.2587], ["Br", "1b", "1/3", "2/3", 0.7343], ["Br", "3d", 0.4981, 0.5019, 0.2404], ["Cl", "3d", 0.8441, 0.1559, 0.7622]], "relaxed_in": "r²SCAN+rVV10", "starting_structure": "a calculated one from the Open Quantum Materials Database"}, "values": {"mean_charges_e": {"Y": 2.08, "Se": -1.18, "Br": -0.71, "Cl": -0.74}, "mean_basin_volumes_Å3": {"Y": 14.6, "Se": 38.8, "Br": 39.5, "Cl": 34.6}}, "ground_state": {"method": "r²SCAN+rVV10", "program": "our DFT code", "energy_above_hull_meV_per_atom": 45, "magnetic_order": "none"}, "run_times": {"this_property": ["Our DFT code, r²SCAN+rVV10 single point with Bader charges (11 atoms, 150 k-points): 54 s on 4 vCPUs (Intel Xeon)."]}}